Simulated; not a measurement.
{"formula": "RbSn2Br5", "space_group": "I4/mcm", "property": "the band gap in the modified Becke–Johnson potential, a semilocal stand-in for a hybrid", "method": {"name": "the mBJ potential, starting from the crystal as relaxed in r²SCAN+rVV10", "program": "VASP 6.6.1", "run_in": "mBJ", "in_general": "Tran and Blaha's potential (2009) is made for gaps. It is self-consistent on the ground state's structure and magnetic order, without spin–orbit coupling. In our tests against measured gaps, it erred by 0.2 eV without bias for 29 common s–p semiconductors, where r²SCAN was 0.55 too low. mBJ averaged 0.7 too low for wide-gap insulators, 0.4 for empty d shells and 1.3 for copper(I). Open d shells can be far off. VASP gives the potential and its levels, and our own scripts find the band edges.", "caveats": ["The authors of mBJ fitted its two parameters to the measured band gaps of 23 solids, and this crystal may have been among them."]}, "structure": {"cell": {"a": 8.355, "c": 14.604}, "sites": [["Rb", "4a", 0, 0, 0.25], ["Sn", "8h", 0.1777, 0.6777, 0], ["Br", "4c", 0, 0, 0], ["Br", "16l", 0.1605, 0.6605, 0.364]], "relaxed_in": "r²SCAN+rVV10", "starting_structure": "a calculated one from the Materials Project"}, "values": {"band_gap_in_mBJ_in_eV": 2.85, "excess_of_the_least_direct_gap_over_the_band_gap_in_mBJ_in_eV": 0.2}, "notes_on_the_results": {"notes": ["Band gap in mBJ, by VASP, on the structure that r²SCAN+rVV10 gave: 2.85 eV, indirect, from a point near k = (0.3, 0.3, 1) to the zone-boundary point k = (0, 0, 1). The least direct gap is 3.05 eV, at the zone-boundary point k = (0, 0, 1). Here k is in the reciprocal axes of the conventional cell.", "The potential's strength c, which follows from the cell's mean of |∇ρ|/ρ, is 1.30. Becke and Johnson's own potential has c = 1.", "Band gap in r²SCAN+rVV10 itself, by our DFT code in the ground state: 2.54 eV, indirect, from a point near k = (0.3, 0.3, 1) to the zone-boundary point k = (0, 0, 1)."]}, "run_times": {"this_calculation": ["VASP, mBJ ground state and band-edge search (16 atoms, 16 k-points): 52 min on 16 vCPUs (Intel Xeon)."]}}